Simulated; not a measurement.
{"formula": "Ba3BiSb2O9", "space_group": "P-3m1", "property": "relaxed structure and formation energy", "method": {"name": "r²SCAN", "program": "dft", "known_error": "On oxides and halides in our tests, it missed measured formation enthalpies by 0.07 eV per atom and volumes by 1% on average. Its competing phases and elements may have used any of our builds. Put on one zero, their energies agreed within 0.13 meV per atom in nine of ten, but about one magnetic run in fifty ended in another state."}, "notes": ["A learned potential took the relaxation's first steps, and DFT finished it. No distortion of lower symmetry was looked for, except any that an order of spins or orbitals brings, so the crystal may be unstable against one.", "The values with spin–orbit coupling rest on a further run, with no atom moved. All the others leave it out. In our tests on four compounds of Pb, formation energies lay 0.12 eV per atom below measured enthalpies on average without the coupling, and 0.03 below with it.", "The hull is built from a list of measured and predicted phases of these elements, in the same method. Most of those were relaxed by a learned potential and then loosely by DFT, which in a few left the potential's cell as it was.", "Without spin–orbit coupling, which lowers free atoms of Tl, Pb, Bi and Po, the cohesive energy is too high.", "The states at the Fermi level are averaged over about 0.1 eV.", "A label such as Ba1 counts that element's sites, in the structure's order.", "The formation energy is relative to bcc Ba, rhombohedral Bi, rhombohedral Sb and O₂ molecules.", "Our list of phases has no other structure of this formula, so none was compared."], "caution": "Some of these results are doubtful; see the notes after them.", "structure": {"cell": {"a": 6.041, "c": 7.416}, "sites": [["Ba", "1a", 0, 0, 0], ["Ba", "2d", "1/3", "2/3", 0.3259], ["Bi", "1b", 0, 0, 0.5], ["Sb", "2d", "1/3", "2/3", 0.8378], ["O", "3e", 0.5, 0, 0], ["O", "6i", 0.1762, 0.8238, 0.6846]], "relaxed_in": "r²SCAN", "before_relaxation": {"source": "a calculated one from the Alexandria database", "space_group": "P-3m1", "cell": {"a": 6.102, "c": 7.508}, "sites": [["Ba", "1a", 0, 0, 0], ["Ba", "2d", "1/3", "2/3", 0.3251], ["Bi", "1b", 0, 0, 0.5], ["Sb", "2d", "1/3", "2/3", 0.837], ["O", "3e", 0.5, 0, 0], ["O", "6i", 0.1755, 0.8245, 0.6839]]}}, "values": {"formation_energy_eV_per_atom": -2.181, "energy_above_hull_meV_per_atom": 66, "cohesive_energy_eV_per_atom": 4.78, "band_gap_eV": 0.0, "states_at_fermi_level_per_eV_per_atom": 0.19, "unenhanced_sommerfeld_coefficient_mJ_per_K2_per_mol_of_atoms": 0.46, "density_g_per_cm3": 7.14, "volume_Å3_per_atom": 15.63, "magnetic_order": "none", "formation_energy_with_spin_orbit_eV_per_atom": -2.142, "band_gap_with_spin_orbit_eV": 0.0, "states_at_fermi_level_with_spin_orbit_per_eV_per_atom": 0.21, "dimensions_of_bonding": 3, "is_polar": false, "nearest_neighbours_Å": {"Sb–O": 2.0, "Bi–O": 2.3, "Ba–O": 2.98}, "neighbours": {"Ba1": "12 O (6 at 2.98 and 6 at 3.02 Å) [BaO₁₂ cuboctahedron]", "Ba2": "12 O (3 at 2.98, 6 at 3.02 and 3 at 3.13 Å) [BaO₁₂ cuboctahedron]", "Bi": "6 O at 2.30 Å [BiO₆ octahedron]", "Sb": "6 O (3 at 2.00 and 3 at 2.12 Å) [SbO₆ octahedron]", "O1": "2 Sb at 2.12 Å (180° apart) and 4 Ba (2 at 2.98 and 2 at 3.02 Å)", "O2": "1 Sb at 2.00 Å, 1 Bi at 2.30 Å (Sb–O–Bi 178°) and 4 Ba (1 at 2.98, 2 at 3.02 and 1 at 3.13 Å)"}, "shortest_distances_of_other_pairs_Å": {"Ba–Sb": 3.62, "Ba–Bi": 3.71}, "lowest_mixture_of_other_formulas": [{"formula": "Ba2BiSbO6", "space_group": "C2/m", "share_of_atoms": 0.667, "formation_energy_eV_per_atom": -2.236, "structure_is_from": "the Materials Project"}, {"formula": "Ba2Sb2O5", "space_group": "Pnma", "share_of_atoms": 0.15, "formation_energy_eV_per_atom": -2.276, "structure_is_from": "the Materials Project"}, {"formula": "BaSb2O6", "space_group": "P-31m", "share_of_atoms": 0.1, "formation_energy_eV_per_atom": -2.075, "structure_is_from": "the Materials Project"}, {"formula": "Ba4Sb2O9", "space_group": "P6_3/m", "share_of_atoms": 0.083, "formation_energy_eV_per_atom": -2.485, "structure_is_by_analogy": true}], "energy_above_that_mixture_meV_per_atom": 66}, "notes_on_the_results": {"notes": ["Through its 12 O, Ba1 shares faces with 6 Ba, 2 Bi and 6 Sb, and corners with 12 Ba. Through its 12 O, Ba2 shares faces with 6 Ba, 3 Bi and 5 Sb, and corners with 12 Ba. Through its 6 O, Bi shares faces with 8 Ba, and corners with 6 Sb. Through its 6 O, Sb shares faces with 8 Ba, and corners with 3 Bi and 3 Sb (Sb–O–Sb 180°).", "No moments survive from a start with parallel spins.", "Its Fermi level lies about 1.7 eV above a gap of about 0.4 eV, with 1 electron between them for every 15 atoms.", "By the formula's charges, its Sb has a partly filled s shell, so in the real crystal those ions may split into two valences and open a gap. In our tests BaBiO₃, SrBiO₃ and BiO₂ were metals with one Bi site, but had gaps in lower forms with two."]}, "run_times": {"relaxation_and_ground_state": ["The learned potential PET-MAD, first guess at the structure, which DFT may not use (15 atoms): 10 s on 4 vCPUs (Intel Xeon).", "r²SCAN single point, 3 runs (15 atoms): from 7 s (100 k-points, light settings) to 12 s (36 k-points, spin-polarised) on 4 vCPUs (AMD EPYC), summing to 29 s.", "r²SCAN single point (15 atoms, 448 k-points): 8 s on 16 vCPUs (AMD EPYC).", "r²SCAN relaxation (15 atoms, 144 k-points, 6 steps): 9 s on 16 vCPUs (AMD EPYC).", "r²SCAN single point with band energies (15 atoms, 243 k-points, bands at 117 k-points): 11 s on 16 vCPUs (AMD EPYC).", "r²SCAN single point with density of states (15 atoms, 100 k-points, 800-point k-mesh for the density of states): 8 s on 16 vCPUs (AMD EPYC).", "r²SCAN+SOC single point with density of states (15 atoms, 100 k-points, 800-point k-mesh for the density of states): 26 s on 16 vCPUs (AMD EPYC).", "Together these used 19 vCPU-minutes."]}}